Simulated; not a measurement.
{"formula": "Y4Ag", "space_group": "I4/m", "property": "relaxed structure and formation energy", "method": {"name": "r²SCAN", "program": "dft", "known_error": "On alloys and other crystals with few anions or none in our tests, it missed measured formation enthalpies by 0.05 eV per atom and volumes by 1.5% on average. Its competing phases and elements may have used any of our builds. Put on one zero, their energies agreed within 0.13 meV per atom in nine of ten, but about one magnetic run in fifty ended in another state."}, "notes": ["A learned potential took the relaxation's first steps, and DFT finished it. No distortion of lower symmetry was looked for, except any that an order of spins or orbitals brings, so the crystal may be unstable against one.", "The hull is built from a list of measured and predicted phases of these elements, in the same method. Most of those were relaxed by a learned potential and then loosely by DFT, which in a few left the potential's cell as it was.", "In our tests the cohesive energies of 22 transition metals missed by 0.4 eV per atom on average, and a compound carries its elements' errors in proportion.", "The states at the Fermi level are averaged over about 0.1 eV.", "The formation energy is relative to hcp Y (ferromagnetic in r²SCAN, unlike the real metal; the moments lower that metal by about 40 meV per Y atom) and fcc Ag.", "Our list of phases has no other structure of this formula, so none was compared."], "caution": "Some of these results are doubtful; see the notes after them.", "values": {"formation_energy_eV_per_atom": -0.087, "energy_above_hull_meV_per_atom": 46, "cohesive_energy_eV_per_atom": 3.96, "band_gap_eV": 0.0, "states_at_fermi_level_per_eV_per_atom": 0.97, "unenhanced_sommerfeld_coefficient_mJ_per_K2_per_mol_of_atoms": 2.28, "density_g_per_cm3": 5.18, "volume_Å3_per_atom": 29.73, "magnetic_order": "antiferromagnetic", "kind_of_order_is_decided_in_this_method": true, "net_moment_μB_per_formula_unit": 0.0, "dimensions_of_bonding": 3, "is_polar": false, "nearest_neighbours_Å": {"Y–Ag": 3.11}, "neighbours": {"Y": "2 Ag at 3.11 Å (72° apart) and 10 Y at 3.56 to 3.66 Å [distorted anticuboctahedron]", "Ag": "8 Y at 3.11 Å [cube]"}, "shortest_distances_of_other_pairs_Å": {"Ag–Ag": 3.66}, "lowest_mixture_of_other_formulas": [{"formula": "Y2Ag", "space_group": "Pnma", "share_of_atoms": 0.6, "formation_energy_eV_per_atom": -0.221, "structure_is_by_analogy": true}, {"formula": "Y", "share_of_atoms": 0.4}], "energy_above_that_mixture_meV_per_atom": 46}, "structure": {"cell": {"a": 9.008, "c": 3.664}, "sites": [["Y", "8h", 0.2313, 0.4227, 0], ["Ag", "2a", 0, 0, 0]], "relaxed_in": "r²SCAN", "before_relaxation": {"source": "a calculated one from the Alexandria database", "space_group": "I4/m", "cell": {"a": 8.916, "c": 3.685}, "sites": [["Y", "8h", 0.2275, 0.4208, 0], ["Ag", "2a", 0, 0, 0]]}}, "notes_on_the_results": {"notes": ["The relaxed crystal is itself among the listed phases, one from Alexandria.", "Only some starts reach its moments, and DFT often gives such a metal moments that the real one lacks, so this one's may not be real."]}, "run_times": {"relaxation_and_ground_state": ["The learned potential PET-MAD, first guess at the structure, which DFT may not use (5 atoms): 13 s on 4 vCPUs (Intel Xeon).", "r²SCAN single point, 11 runs: from 8 s (5 atoms, 648 k-points) to 61 s (5 atoms, 320 k-points, spin-polarised, light settings) on 4 vCPUs, summing to 4.6 min.", "r²SCAN single point, 2 runs (10 atoms, spin-polarised): 17 s (324 k-points) and 23 s (180 k-points, light settings) on 16 vCPUs.", "r²SCAN relaxation (5 atoms, 320 k-points, 5 steps): 18 s on 4 vCPUs (Intel Xeon).", "r²SCAN relaxation (10 atoms, 126 k-points, spin-polarised, 4 steps): 33 s on 16 vCPUs (AMD EPYC).", "r²SCAN single point with band energies (10 atoms, 324 k-points, bands at 122 k-points, spin-polarised): 51 s on 16 vCPUs (Intel Xeon).", "Together these used 54 vCPU-minutes."]}}